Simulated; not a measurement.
{"formula": "Ag3PS4", "space_group": "Pmn2_1", "property": "Raman spectrum", "method": {"name": "harmonic modes at Γ, from force constants, Born charges and Raman tensors by perturbation theory in r²SCAN, with Placzek's formula for a powder's areas at 532 nm and 300 K, off resonance", "program": "The DFT code, with our own scripts for the modes, their symmetries and their areas", "known_error": "In our tests on 40 insulators, half of 110 measured Raman lines were met within 1.4%, and nine in ten within 7%; the line of largest area was the one that is measured strongest in 8 of 10 crystals (whose spectra we took from memory), and no efficiency was set against a measured one."}, "notes": ["Strongest means of largest area. Widths aren't calculated, and a narrow line may stand taller.", "Only a few kinds of bond are examined in naming a mode's motion, so it may also stretch others.", "Wavevectors q are in the reciprocal axes of the conventional cell.", "The remaining notes are on the crystal's structure and ground state.", "r²SCAN puts Cu's and Ag's filled d levels too high, so such a compound's gap is typically 0.6 to 1.1 eV too narrow, and can close."], "caution": "Some of these results are doubtful; see the notes after them.", "structure": {"cell": {"a": 7.64, "b": 6.902, "c": 6.518}, "sites": [["Ag", "2a", 0, 0.1469, 0], ["Ag", "4b", 0.2245, 0.3006, 0.4476], ["P", "2a", 0, 0.806, 0.4711], ["S", "2a", 0, 0.0776, 0.6022], ["S", "2a", 0, 0.8084, 0.157], ["S", "4b", 0.2202, 0.6577, 0.5694]], "relaxed_in": "r²SCAN", "starting_structure": "a measured one from the Crystallography Open Database"}, "values": {"lines_allowed_by_symmetry": 45, "strongest_line_cm-1": 402, "strongest_line_percent_of_area": 42, "strongest_line_efficiency_1e-9_per_cm_per_sr": 3100, "total_efficiency_1e-9_per_cm_per_sr": 7400, "lines": [{"frequency_cm-1": 24, "symmetry": "A1", "area_percent_of_strongest": null, "kinetic_energy_and_motion": "Ag 90%"}, {"frequency_cm-1": 28, "symmetry": "B1", "area_percent_of_strongest": null, "kinetic_energy_and_motion": "Ag 88%"}, {"frequency_cm-1": 28, "symmetry": "B2", "area_percent_of_strongest": null, "kinetic_energy_and_motion": "Ag 91%"}, {"frequency_cm-1": 29, "symmetry": "A2", "area_percent_of_strongest": null, "kinetic_energy_and_motion": "Ag 82%, S 16%"}, {"frequency_cm-1": 33, "symmetry": "A2", "area_percent_of_strongest": null, "kinetic_energy_and_motion": "Ag 88%"}, {"frequency_cm-1": 45, "symmetry": "A2", "area_percent_of_strongest": null, "kinetic_energy_and_motion": "Ag 93%"}, {"frequency_cm-1": 47, "symmetry": "A1", "area_percent_of_strongest": null, "kinetic_energy_and_motion": "Ag 92%"}, {"frequency_cm-1": 56, "symmetry": "B1", "area_percent_of_strongest": "<1", "kinetic_energy_and_motion": "Ag 89%"}, {"frequency_cm-1": 57, "symmetry": "B2", "area_percent_of_strongest": "<1", "kinetic_energy_and_motion": "Ag 83%"}, {"frequency_cm-1": 59, "symmetry": "A1", "area_percent_of_strongest": 12, "kinetic_energy_and_motion": "Ag 92%"}, {"frequency_cm-1": 59, "symmetry": "B2", "area_percent_of_strongest": 3, "kinetic_energy_and_motion": "Ag 96%"}, {"frequency_cm-1": 66, "symmetry": "B1", "area_percent_of_strongest": "<1", "kinetic_energy_and_motion": "Ag 94%"}, {"frequency_cm-1": 69, "symmetry": "A1", "area_percent_of_strongest": 1, "kinetic_energy_and_motion": "Ag 89%"}, {"frequency_cm-1": 73, "symmetry": "A2", "area_percent_of_strongest": "<1", "kinetic_energy_and_motion": "Ag 90%"}, {"frequency_cm-1": 76, "symmetry": "B2", "area_percent_of_strongest": "<1", "kinetic_energy_and_motion": "Ag 96%"}, {"frequency_cm-1": 120, "symmetry": "B1", "area_percent_of_strongest": 6, "kinetic_energy_and_motion": "S 50%, Ag 36%; shifts PS₄ groups"}, {"frequency_cm-1": 132, "symmetry": "B2", "area_percent_of_strongest": 2, "kinetic_energy_and_motion": "S 53%, Ag 31%, P 16%; shifts PS₄ groups"}, {"frequency_cm-1": 134, "symmetry": "A1", "area_percent_of_strongest": 5, "kinetic_energy_and_motion": "S 52%, Ag 29%, P 19%; shifts PS₄ groups"}, {"frequency_cm-1": 151, "symmetry": "A2", "area_percent_of_strongest": "<1", "kinetic_energy_and_motion": "S 60%, P 21%, Ag 19%; shifts PS₄ groups"}, {"frequency_cm-1": 163, "symmetry": "B2", "area_percent_of_strongest": "<1", "kinetic_energy_and_motion": "S 65%, P 22%; shifts PS₄ groups"}, {"frequency_cm-1": 174, "symmetry": "A1", "area_percent_of_strongest": 2, "kinetic_energy_and_motion": "S 57%, P 22%, Ag 21%; shifts PS₄ groups"}, {"frequency_cm-1": 176, "symmetry": "A2", "area_percent_of_strongest": 5, "kinetic_energy_and_motion": "S 84%; turns PS₄ groups"}, {"frequency_cm-1": 191, "symmetry": "B1", "area_percent_of_strongest": "<1", "kinetic_energy_and_motion": "S 87%; turns PS₄ groups"}, {"frequency_cm-1": 192, "symmetry": "A1", "area_percent_of_strongest": 6, "kinetic_energy_and_motion": "S 88%; turns PS₄ groups"}, {"frequency_cm-1": 195, "symmetry": "A2", "area_percent_of_strongest": "<1", "kinetic_energy_and_motion": "S 92%; turns PS₄ groups"}, {"frequency_cm-1": 215, "symmetry": "B2", "area_percent_of_strongest": "<1", "kinetic_energy_and_motion": "S 83%; turns PS₄ groups"}, {"frequency_cm-1": 217, "symmetry": "B1", "area_percent_of_strongest": 1, "kinetic_energy_and_motion": "S 99%; turns PS₄ groups"}, {"frequency_cm-1": 240, "symmetry": "A1", "area_percent_of_strongest": 9, "kinetic_energy_and_motion": "S 95%; bends PS₄ groups"}, {"frequency_cm-1": 243, "symmetry": "B2", "area_percent_of_strongest": 7, "kinetic_energy_and_motion": "S 93%; bends PS₄ groups"}, {"frequency_cm-1": 258, "symmetry": "A2", "area_percent_of_strongest": 4, "kinetic_energy_and_motion": "S 94%; bends PS₄ groups"}, {"frequency_cm-1": 264, "symmetry": "B1", "area_percent_of_strongest": 1, "kinetic_energy_and_motion": "S 87%; bends PS₄ groups"}, {"frequency_cm-1": 272, "symmetry": "B1", "area_percent_of_strongest": 15, "kinetic_energy_and_motion": "S 88%; bends PS₄ groups"}, {"frequency_cm-1": 275, "symmetry": "A1", "area_percent_of_strongest": 18, "kinetic_energy_and_motion": "S 87%; bends PS₄ groups"}, {"frequency_cm-1": 276, "symmetry": "B2", "area_percent_of_strongest": 4, "kinetic_energy_and_motion": "S 87%; bends PS₄ groups"}, {"frequency_cm-1": 277, "symmetry": "A2", "area_percent_of_strongest": 11, "kinetic_energy_and_motion": "S 88%; bends PS₄ groups"}, {"frequency_cm-1": 298, "symmetry": "A1", "area_percent_of_strongest": 18, "kinetic_energy_and_motion": "S 87%; bends PS₄ groups"}, {"frequency_cm-1": 299, "symmetry": "B2", "area_percent_of_strongest": 1, "kinetic_energy_and_motion": "S 92%; bends PS₄ groups"}, {"frequency_cm-1": 397, "symmetry": "B2", "area_percent_of_strongest": "<1", "kinetic_energy_and_motion": "S 100%; stretches P–S symmetrically"}, {"frequency_cm-1": 402, "symmetry": "A1", "area_percent_of_strongest": 100, "kinetic_energy_and_motion": "S 100%; stretches P–S symmetrically"}, {"frequency_cm-1": 484, "symmetry": "B1", "area_percent_of_strongest": "<1", "kinetic_energy_and_motion": "P 62%, S 38%; stretches P–S antisymmetrically"}, {"frequency_cm-1": 497, "symmetry": "A1", "area_percent_of_strongest": "<1", "kinetic_energy_and_motion": "P 62%, S 38%; stretches P–S antisymmetrically"}, {"frequency_cm-1": 500, "symmetry": "A2", "area_percent_of_strongest": "<1", "kinetic_energy_and_motion": "P 62%, S 38%; stretches P–S antisymmetrically"}, {"frequency_cm-1": 502, "symmetry": "A1", "area_percent_of_strongest": "<1", "kinetic_energy_and_motion": "P 62%, S 38%; stretches P–S antisymmetrically"}, {"frequency_cm-1": 507, "symmetry": "B2", "area_percent_of_strongest": "<1", "kinetic_energy_and_motion": "P 63%, S 37%; stretches P–S antisymmetrically"}, {"frequency_cm-1": 532, "symmetry": "B2", "area_percent_of_strongest": "<1", "kinetic_energy_and_motion": "P 65%, S 35%; stretches P–S antisymmetrically"}], "optical_modes_by_where_symmetry_allows_them": {"Raman": "10A2", "Raman and infrared": "13A1 + 9B1 + 13B2"}, "mean_electronic_permittivity": 6.43}, "ground_state": {"method": "r²SCAN", "program": "dft", "energy_above_hull_meV_per_atom": 0, "magnetic_order": "none"}, "notes_on_the_results": {"notes": ["Its lines under 50 cm⁻¹ aren't counted among the strongest, in the shares or in the efficiencies. They lie close to the laser's own line, and their areas go nearly as the inverse square of an unsure frequency. As calculated, and in percent of the strongest line above 50 cm⁻¹, those areas are 16 at 24, 3 at 28, 2 at 28, 3 at 29, 3 at 33, 4 at 45 and 2 at 47 cm⁻¹.", "In the vibration at 402 cm⁻¹, with the largest move of an atom taken as 0.1 Å, the first-order changes of length include +0.09 to +0.10 Å for P–S (2.05 to 2.07 Å long, and changing most at 2.06) and −0.05 to −0.03 Å for Ag–S (2.52 to 2.64 Å long, and changing most at 2.64).", "With a least direct gap of only 1.52 eV in r²SCAN, the Raman strengths are rough, and in our test a gap of 1.2 eV gave ZnO the wrong strongest line. They grow fast as a gap narrows, so any error in the gap shows in them, and a laser of 2.33 eV that is near the real gap, or above it, gives other strengths, by resonance.", "Polar modes are given at their transverse frequencies, with only the Raman area that is scattered within about 15 cm⁻¹ of those. Their longitudinal and oblique waves scatter at other frequencies, up to 539 cm⁻¹, and are left out of the lines, the total and the shares.", "Its harmonic spectrum, by frozen waves, leaves it unsettled whether any mode is imaginary. The lowest came out at 6i cm⁻¹ at q = (1/2, 1/2, 0)."]}, "run_times": {"this_property": ["r²SCAN DFPT Γ-point phonons, permittivity and Born charges with their ground state (16 atoms, 48 k-points, further k-points of its own for the field's response): 1.9 min on 16 vCPUs (AMD EPYC).", "r²SCAN DFPT Raman tensors and χ⁽²⁾ with their ground state (16 atoms, 48 k-points, 252-point k-mesh for the density and further k-points of its own for the field's response): 11 min on 16 vCPUs (AMD EPYC).", "Together these used 3.5 vCPU-hours."]}}